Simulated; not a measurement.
{"formula": "C12H10O4S2", "space_group": "P-1", "property": "relaxed structure and formation energy", "method": {"name": "r²SCAN+rVV10", "program": "dft", "known_error": "On molecular and organic crystals with hydrogen in our tests, none with a Hubbard U, it put 14 formation energies 0.1 eV per atom below their measured enthalpies, and made volumes 5% too small, on average. Its competing phases and elements may have used any of our builds. Put on one zero, their energies agreed within 0.13 meV per atom in nine of ten, but about one magnetic run in fifty ended in another state."}, "notes": ["The hull is built from a list of measured and predicted phases of these elements, in the same method. Most of those were relaxed by a learned potential and then loosely by DFT, which in a few left the potential's cell as it was.", "The formation energy leaves out zero-point energy, which matters with so much hydrogen.", "The cohesive energy is relative to free atoms, and not to free molecules.", "An organic compound can lie far above the hull and still keep, since its bonds change only over high barriers.", "A label such as C1 counts that element's sites, in the structure's order.", "The formation energy is relative to graphite, H₂ molecules, O₂ molecules and orthorhombic S₈.", "Our list of phases has no other structure of this formula, so none was compared.", "In a crystal of molecules, the gap in r²SCAN+rVV10 was typically 35 to 45% narrower than by G₀W₀ in our tests."], "values": {"formation_energy_eV_per_atom": -0.259, "energy_above_hull_meV_per_atom": 221, "cohesive_energy_eV_per_atom": 5.02, "band_gap_eV": 2.17, "gap_is_direct": false, "least_direct_gap_eV": 2.21, "density_g_per_cm3": 1.66, "volume_Å3_per_atom": 10.08, "magnetic_order": "none", "dimensions_of_bonding": 0, "is_polar": false, "nearest_neighbours_Å": {"C–H": 1.08, "C–O": 1.22, "C–C": 1.38, "C–S": 1.72}, "neighbours": {"C1 and C3": "2 C at 1.38 to 1.46 Å (126 to 128° apart) and 1 S at 1.72 to 1.73 Å", "C2": "3 H at 1.09 Å and 1 O at 1.45 Å", "C4": "2 O at 1.22 and 1.34 Å and 1 C at 1.46 Å", "C5 and C6": "1 H at 1.08 Å and 2 C at 1.38 to 1.40 Å (C–C–C 113°)", "H1, H2, H3, H4 and H5": "1 C at 1.08 to 1.09 Å", "O1": "2 C at 1.34 and 1.45 Å (115° apart)", "O2": "1 C at 1.22 Å", "S": "2 C at 1.72 and 1.73 Å (92° apart)"}, "lowest_mixture_of_other_formulas": [{"formula": "H2O", "space_group": "R-3", "share_of_atoms": 0.429, "formation_energy_eV_per_atom": -1.067, "structure_is_from": "the Materials Project"}, {"formula": "C", "share_of_atoms": 0.411}, {"formula": "CH4", "space_group": "I-43m", "share_of_atoms": 0.089, "formation_energy_eV_per_atom": -0.258, "structure_is_from": "the Materials Project"}, {"formula": "S", "share_of_atoms": 0.071}], "energy_above_that_mixture_meV_per_atom": 221}, "measured": ["Measured at an unlisted temperature: a = 3.925 Å, b = 6.005 Å, c = 13.818 Å, α = 77.96°, β = 88.84° and γ = 72.53° (Muthumari and Ramesh, RSC Adv., 2016; COD 7225355). The relaxed volume is 7.0% smaller. In the measured cell, the relaxed fractional coordinates put every atom but H within 0.13 Å of its measured place, and every H within 0.23 Å. A measured place of H is often rough, above all where it was found with X-rays, which hardly see H and put it too near the atom that it is bonded to.", "Measured: volume 10.84 Å³/atom (296 K, diffraction)."], "structure": {"cell": {"a": 3.777, "b": 5.884, "c": 13.473, "alpha": 79.19, "beta": 90.42, "gamma": 73.99}, "sites": [["C", "2i", 0.0664, 0.0171, 0.4502], ["C", "2i", 0.1062, 0.7432, 0.0906], ["C", "2i", 0.2167, 0.1887, 0.2784], ["C", "2i", 0.2598, 0.3441, 0.1841], ["C", "2i", 0.2694, 0.8447, 0.3998], ["C", "2i", 0.3558, 0.9416, 0.303], ["H", "2i", -0.0071, 0.6972, 0.025], ["H", "2i", 0.0531, 0.0806, 0.8975], ["H", "2i", 0.3496, 0.6539, 0.4324], ["H", "2i", 0.3942, 0.7358, 0.0805], ["H", "2i", 0.5162, 0.8373, 0.2522], ["O", "2i", 0.0753, 0.5758, 0.1814], ["O", "2i", 0.4424, 0.2728, 0.1164], ["S", "2i", 0.0178, 0.6985, 0.6241]], "relaxed_in": "r²SCAN+rVV10", "before_relaxation": {"source": "a measured one from the Crystallography Open Database", "space_group": "P-1", "cell": {"a": 3.925, "b": 6.005, "c": 13.818, "alpha": 77.96, "beta": 88.84, "gamma": 72.53}, "sites": [["C", "2i", 0.0686, 0.0151, 0.4505], ["C", "2i", 0.1121, 0.7257, 0.0922], ["C", "2i", 0.2214, 0.1777, 0.2818], ["C", "2i", 0.2644, 0.3291, 0.1866], ["C", "2i", 0.2681, 0.8427, 0.4036], ["C", "2i", 0.3563, 0.9364, 0.3078], ["H", "2i", 0.0137, 0.6863, 0.0373], ["H", "2i", 0.0191, 0.1146, 0.9024], ["H", "2i", 0.338, 0.6803, 0.4323], ["H", "2i", 0.3584, 0.7154, 0.0817], ["H", "2i", 0.4926, 0.8429, 0.2666], ["O", "2i", 0.0868, 0.5599, 0.1826], ["O", "2i", 0.4343, 0.2553, 0.1214], ["S", "2i", 0.013, 0.7055, 0.6244]]}}, "notes_on_the_results": {"notes": ["DFT reaches this structure both by itself and after a learned potential has taken the relaxation's first steps. No distortion of lower symmetry was looked for, except any that an order of spins or orbitals brings, so the crystal may be unstable against one.", "Its volume ends 7% smaller than in the measured structure from which it began. The calculation leaves out thermal and zero-point expansion.", "The strongest bonds, judged by their lengths, form separate C₁₂H₁₀O₄S₂ groups, and the shortest contact between those is H–H at 2.34 Å. Between atoms other than H it is C–O at 3.28 Å.", "No moments survive from a start with parallel spins.", "The band gap is indirect, from the zone-boundary point k = (0.5, 0, 0) to the zone-boundary point k = (0.5, 0.5, 0.5). The least direct gap lies at the zone-boundary point k = (0.5, 0.5, 0.5). Here k is in the reciprocal axes of the conventional cell."]}, "run_times": {"relaxation_and_ground_state": ["The learned potential PET-MAD, first guess at the structure, which DFT may not use (28 atoms): 21 s on 4 vCPUs (AMD EPYC).", "r²SCAN+rVV10 single point, 2 runs (28 atoms, 36 k-points, spin-polarised): 8 to 9 s each on 16 vCPUs (AMD EPYC).", "r²SCAN+rVV10 relaxation, 5 runs (28 atoms): from 7 s (40 k-points, 2 steps) to 20 s (36 k-points, 16 steps) on 16 vCPUs (AMD EPYC), summing to 62 s.", "r²SCAN+rVV10 single point with band energies, 3 runs (28 atoms, 40 k-points): from 6 s (bands at 15 k-points) to 12 s (bands at 136 k-points) on 16 vCPUs (AMD EPYC), summing to 25 s.", "Together these used 29 vCPU-minutes."]}}